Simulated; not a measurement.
{"formula": "La3Co3Sb", "space_group": "P2_1/m", "property": "orbital make-up of the electronic states", "method": {"name": "r²SCAN, with Löwdin's projections of the states", "program": "our DFT code", "known_error": "In our tests on 61 crystals, our DFT code and VASP agreed within 0.05 eV on a centre and 1 point on a share nine times in ten, but another choice of orbitals often changes a share by 10 to 60% of itself, and typically moves a centre by 0.1 eV, or by 0.3 for an early metal's d and 0.7 for a metal's p."}, "notes": ["Our DFT code projects the states on free atoms' orbitals, made orthogonal by Löwdin's method, and our own script averages over energy, so counts and shares are approximate.", "A shell's centre is the mean energy of the middle 80% of its filled states, over all its element's atoms, and its marks are the means around their 10% and 90% points. Its count includes its share of the bonds, so a formally empty shell has one too.", "Energies are from the Fermi level, and states are counted down to −12 eV, or −17 for La 5d, Sb 5s and Sb 5p. A shell may have gaps between its marks, so its centre is a mean and needn't be a level. Weight in a distant band can pull a mark far out, and the centre too.", "Densities of states are of both spins, and are converged to about 5%, except beside narrow peaks and in dips. Those at the Fermi level are averaged over about 0.1 eV, so beside a steep edge they take in its tail.", "The rest of the states lies in shells that aren't named, such as most elements' outer s, or in no orbital, as between the atoms. Most metals' empty p shells aren't projected on, so their neighbours' counts and shares take in part of that weight.", "The d shell of La is wide enough to take in part of the neighbours' states, so its weight in the filled states and at the Fermi level can be too high.", "The f shell of La is empty in the free atom, so its count is mixed in from other states, and its weight in the filled states and at the Fermi level depends much on the projection.", "These states are calculated without spin–orbit coupling, which would split Sb 5p.", "The remaining notes are on the crystal's structure and ground state.", "r²SCAN puts the magnetic metals Cr, Fe and Co too low in energy beside many of their compounds, so one that has been made can seem unstable, most of all where that element is among its competing phases.", "r²SCAN can give a metal moments that are too large, or that the real one lacks, and can choose the wrong order."], "structure": {"cell": {"a": 9.452, "b": 4.384, "c": 9.604, "beta": 119}, "sites": [["La", "2e", 0.0704, 0.25, 0.3924], ["La", "2e", 0.3155, 0.25, 0.9325], ["La", "2e", 0.6122, 0.25, 0.682], ["Co", "2e", 0.1357, 0.25, 0.1394], ["Co", "2e", 0.8649, 0.25, 0.0123], ["Co", "2e", 0.9733, 0.25, 0.8486], ["Sb", "2e", 0.6664, 0.25, 0.3311]], "relaxed_in": "r²SCAN", "starting_structure": "a calculated one from the Alexandria database"}, "values": {"filled_shells": {"La 5d": {"electrons_per_atom": 2.3, "centre_eV": -1.77, "lower_mark_eV": -4.5, "upper_mark_eV": -0.4}, "La 4f": {"electrons_per_atom": 0.2, "centre_eV": -1.34, "lower_mark_eV": -3.3, "upper_mark_eV": -0.2}, "Co 3d": {"electrons_per_atom": 7.7, "centre_eV": -2.44, "lower_mark_eV": -4.1, "upper_mark_eV": -0.8}, "Sb 5s": {"electrons_per_atom": 1.5, "centre_eV": -9.05, "lower_mark_eV": -9.2, "upper_mark_eV": -8.3}, "Sb 5p": {"electrons_per_atom": 3.8, "centre_eV": -2.29, "lower_mark_eV": -3.2, "upper_mark_eV": -1.0}}, "states_at_the_fermi_level_per_eV_per_atom": 0.66, "mean_states_per_eV_per_atom_in_ranges_from_the_fermi_level": {"−1.5 to 0 eV": 1.02, "−0.3 to 0 eV": 0.78, "0 to 0.3 eV": 0.75, "0 to 1.5 eV": 1.09}, "shares_at_the_fermi_level_percent": {"La 5d": 40, "Co 3d": 37, "La 4f": 4, "Sb 5p": 4, "the rest": 14}, "states_at_the_fermi_level_per_eV_per_atom_of_its_element": {"La 5d": 0.61, "La 4f": 0.068, "Co 3d": 0.57, "Sb 5s": 0.015, "Sb 5p": 0.18}}, "ground_state": {"method": "r²SCAN", "program": "our DFT code", "energy_above_hull_meV_per_atom": 124, "magnetic_order": "antiferromagnetic"}, "notes_on_the_results": {"notes": ["Within 1.5 eV of the Fermi level the density of states, per eV and atom and averaged over about 0.1 eV, is highest (1.47) at the upper end of that range. Within 1.5 eV of the Fermi level it is lowest (0.64) at +0.05 eV.", "The remaining notes are on the crystal's structure and ground state.", "The crystal's relaxation began in space group P6_3/m with 14 atoms in the primitive cell, and didn't keep that symmetry."]}, "run_times": {"this_property": ["Our DFT code, r²SCAN single point with density of states (28 atoms, 96 k-points, 420-point k-mesh for the density of states, spin-polarised): 9.0 min on 16 vCPUs (Intel Xeon)."]}}